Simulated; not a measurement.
{"material": "amorphous B₄₂Al₃₉Ba₁₉ oxide", "nominal_atomic_percent": {"Al": 16.22, "B": 17.46, "Ba": 7.9, "O": 58.42}, "how_its_cells_were_made": "The learned potential PET-MAD-S 1.6 cooled 6 melts of about 101 atoms (starting temperature 3200 to 4100 K) at 89 to 110 K/ps, with its pressure corrected to DFT's, to 45% of their starting temperature, and then to 300 K in a few ps. VASP, in r²SCAN+rVV10 without spin, then relaxed each glass's atoms and volume at 0 K. Springs kept the hot anions from pairing. So fast a quench leaves more disorder than a real glass has, and the composition may really crystallise or unmix.", "cell": "Number 2 of 6. One cell's values scatter about the glass's.", "atoms_in_the_cell": {"Al": 17, "B": 17, "Ba": 8, "O": 59}, "structure": {"method": "A learned potential's quench, last relaxed in r²SCAN+rVV10 by our DFT code.", "cubic_cell_side_angstrom": 11.052, "positions_angstrom": {"Al": [[5.95, 7.25, 8.92], [9.65, 3.0, 6.73], [8.42, 0.86, 8.2], [6.33, 2.87, 0.23], [11.01, 8.36, 1.22], [0.04, 10.27, 3.97], [3.77, 0.47, 7.05], [8.83, 10.67, 5.81], [6.12, 3.04, 8.0], [3.16, 1.58, 0.7], [8.43, 3.71, 9.71], [1.22, 4.41, 7.49], [8.88, 5.83, 5.46], [4.36, 4.05, 1.51], [9.85, 6.07, 8.31], [9.48, 2.42, 1.26], [2.67, 9.49, 10.79]], "B": [[5.23, 7.83, 0.54], [3.28, 2.9, 8.35], [0.81, 3.29, 0.57], [8.41, 9.5, 1.01], [8.45, 8.73, 8.13], [8.95, 10.96, 2.77], [7.41, 0.28, 10.84], [0.45, 5.59, 1.51], [9.82, 8.39, 5.34], [3.85, 9.03, 8.34], [3.55, 2.05, 3.3], [6.83, 5.35, 6.97], [2.63, 6.12, 2.39], [3.81, 7.78, 4.01], [2.22, 0.67, 4.9], [9.21, 3.86, 3.8], [6.32, 0.86, 6.36]], "Ba": [[7.91, 6.05, 1.2], [5.99, 8.61, 5.88], [2.61, 6.33, 10.01], [5.53, 10.28, 2.28], [1.67, 7.5, 6.18], [0.96, 3.39, 4.26], [0.6, 1.07, 8.92], [4.51, 4.5, 5.37]], "O": [[1.37, 5.52, 2.58], [3.66, 1.1, 2.35], [0.35, 2.98, 6.98], [4.15, 6.95, 5.04], [1.97, 2.84, 1.07], [2.59, 0.17, 10.94], [4.39, 7.77, 8.22], [6.85, 3.99, 6.71], [0.57, 5.88, 8.27], [1.35, 8.44, 0.18], [3.07, 1.54, 8.25], [6.08, 4.15, 1.46], [5.04, 1.16, 6.06], [5.56, 6.93, 10.57], [3.84, 3.37, 3.09], [10.88, 2.42, 0.16], [2.27, 3.72, 8.8], [10.11, 7.07, 5.25], [4.18, 8.74, 0.31], [7.26, 6.24, 6.01], [8.33, 0.65, 9.93], [7.16, 8.41, 8.48], [9.45, 3.13, 4.93], [8.25, 3.22, 0.35], [0.17, 9.31, 2.62], [8.3, 9.79, 2.4], [9.82, 3.48, 2.62], [2.09, 4.95, 6.08], [8.97, 5.35, 9.63], [8.62, 5.09, 3.87], [9.39, 8.74, 0.54], [9.47, 0.03, 4.05], [1.14, 0.55, 4.11], [2.88, 7.23, 3.09], [4.39, 2.78, 0.23], [5.97, 7.83, 1.66], [3.47, 5.58, 1.45], [6.47, 1.09, 0.34], [7.39, 10.0, 0.23], [6.65, 3.4, 9.59], [3.05, 1.77, 4.57], [10.86, 9.34, 5.47], [10.67, 6.62, 1.42], [4.43, 3.42, 7.87], [0.52, 4.66, 0.5], [6.77, 1.37, 7.6], [9.1, 0.85, 1.83], [2.42, 11.04, 6.05], [4.13, 9.08, 4.0], [9.43, 1.08, 6.69], [9.06, 2.67, 8.44], [7.1, 0.09, 5.58], [8.57, 8.91, 5.34], [9.49, 4.95, 6.87], [2.66, 9.17, 9.0], [6.17, 5.76, 8.07], [8.67, 10.07, 7.71], [4.46, 10.06, 7.69], [9.44, 7.78, 8.05]]}}, "density": {"method": "The volume that VASP's r²SCAN+rVV10 gave after the learned potential's quench.", "known_error": "It was 4% from the measured density (root mean square) in 45 oxide glasses and dense films.", "g_per_cm3": 3.3}, "thermal_conductivity": {"method": "Calculated by the harmonic theory of Allen and Feldman, in r²SCAN+rVV10 without spin, by our plane-wave PAW DFT code. That relaxed the cell's atoms again at its volume, to 0.003 eV/Å, and found its force constants by perturbation theory, at 500 eV and Γ. They were interpolated to 4×4×4 wavevectors, with the long-ranged forces of the Born charges. A mode's diffusivity sums its couplings to the others by the heat flux, and we gave that sum's delta function a Gaussian's standard deviation of 1.5 meV, which is four spacings of the lower half of the modes. The modes have Bose–Einstein statistics, and the structure is frozen at every temperature. Anharmonicity, the long free paths of sound waves, any electrons' heat and a film's interfaces are left out.", "known_error": "It usually reads low, and it failed its check on films. For about 55 bulk oxide glasses at room temperature, it gave a median 0.8 of the measured value, and 0.65 to 1.1 for eight in ten. About a quarter of those were measured as diffusivities, which we multiplied by our own heat capacities. For 19 oxide and nitride films the median was 0.8 too, but that range was 0.5 to 1.6, and it predicted the changes between one laboratory's films no better than assuming none. In–Zn and In–Ga–Zn oxides read 0.45 to 0.75, and no oxide of Hf or Zr could be checked. Other temperatures are nearly unchecked, and the cold values can be much lower still, as Si₃N₄'s was at 100 K.", "cautions": ["Some of these results are doubtful; see the notes after them."], "at_300_k_w_per_m_k": 0.615, "along_x_y_and_z_at_300_k_w_per_m_k": [0.624, 0.7, 0.522], "by_temperature_w_per_m_k": {"100 K": 0.328, "150 K": 0.438, "200 K": 0.516, "250 K": 0.573, "300 K": 0.615, "400 K": 0.673, "500 K": 0.71, "600 K": 0.734}, "notes_on_the_results": {"cautions": ["In this cell, some interpolated modes away from Γ are imaginary, and are left out."]}}, "dielectric_response": {"method": "Perturbation theory in r²SCAN+rVV10 by our DFT code, on a shifted 2×2×2 mesh, with the ions' part from the harmonic modes at Γ. One soft mode can dominate that part in a cell.", "known_error": "These weren't themselves checked against measurements. In 356 oxide cells both constants were a median 2% above those of a method in VASP, whose static constant erred by about 25% against measured oxides. That one was 1.6 to 1.8 times too high for five of nine films with much La or Zr, and only 0.4 to 0.6 of the four highest measured constants, those of Nb₂O₅, SrTa₂O₆, LaLuO₃ and a bismuth borate.", "electronic_dielectric_constant": 2.61, "static_dielectric_constant": 7.47, "mean_born_charges_e": {"Al": 2.68, "B": 2.09, "Ba": 2.6, "O": -1.73}}, "run_times": ["r²SCAN+rVV10 relaxation, perturbation theory with a field and Allen–Feldman sums in our DFT code (101 atoms): 370 s on 16 vCPUs (AMD EPYC)."]}